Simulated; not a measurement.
{"material": "amorphous SiO₂/largely crystalline HfO₂ with an oxide layer of 50% Gd and 50% Nb", "family": "dipole layers between amorphous silica and largely crystalline hafnia", "design": {"dopant": "Nb", "codopant": "Gd", "share": 50}, "added_cations_1e14_per_cm2": {"Gd": 3.63, "Nb": 3.63}, "method": "Learned potentials made this structure. NEP89 quenched the two films, and PET-MAD relaxed them, and then, with every mass set to 25 u, melted the middle of the stack at 5000 K, held it at 3200 K for 4.5 ps, cooled it to 1400 K in 9 ps and then to 100 K, and relaxed it. r²SCAN in VASP at 420 eV (PAW, Γ point, dipole correction) then relaxed it for up to 12 steps, towards 0.12 eV/Å. Atoms tagged 0 stayed where the potentials put them, and those tagged 2 moved as one body. A threshold shift is the vacuum step of a blank, which is the same stack with a layer of HfO₂, less this stack's. The learned potential is poor for open 4f shells, so it melted Y in place of Gd, and only the DFT relaxation tells the two apart. There Gd is trivalent, with its 4f electrons held in the core, so their levels are left out of the gap. Our DFT code has no PAW file of Eu, Gd or Yb with 4f in the core, so VASP calculated these cells. The undoped ones are our DFT code's.", "check_against_measurements": "This method missed its check: for six elements, differences between mean shifts were 0.32 V off, where 0.25 was allowed and predicting no change gives 0.44. That supports a large change's direction, and not its size. The other quantities are unchecked. Measured with Gd alone, in other stacks: about −0.35 V from a cap of unknown dose, though +0.11 V without the gate's silicon overlayer (Caraveo-Frescas et al., Applied Physics Letters, 2012). No measured shift was compared for Nb.", "limits": "There is no silicon channel, gate metal or fixed charge, and the layer was put at the interface by hand. The potentials have no explicit long-range electrostatics. PET-MAD's energies favour large dipoles more than r²SCAN's do, so it probably exaggerates differences between layers. The slab's free faces can set its gap. The melt's height is fixed by an assumed volume for each oxide, which the added thickness mostly repeats.", "note": "This is one small glass. Its step scatters from glass to glass by 0.6 to 1.2 V, depending on the layer, so only the mean of many is a prediction. A state's shares are of its weight inside VASP's PAW spheres, and another division would give other shares.", "zero_of_the_shifts": "The blank only adds HfO₂ to HfO₂, which should shift nothing, yet its vacuum step lies 0.26 ± 0.05 V from that of the stack with no layer, for an unknown cause. So the zero of these shifts is unsure by about that much, and those from the blank were mostly more negative than the measured ones. This layer's mean shift is negative from the blank and positive from the stack with no layer, so the calculation doesn't show which way it moves a threshold.", "threshold_shift_of_all_cells_V": {"mean": -0.213, "standard_error": 0.074, "cells": 127, "mean_from_the_stack_with_no_layer": 0.05}, "r2SCAN": {"vacuum_step_hafnia_less_silica_eV": -1.263, "slab_gap_eV": 3.376, "highest_filled_state_shares": {"Si": 0.0, "O": 0.95, "Hf": 0.05, "Gd": 0.0, "Nb": 0.0}, "lowest_empty_state_shares": {"Si": 0.0, "O": 0.16, "Hf": 0.05, "Gd": 0.02, "Nb": 0.77}, "threshold_shift_V": 0.302, "largest_force_left_eV_per_angstrom": 0.236, "dopants": {"Gd": {"effective_coordination_number": 5.29, "oxygen_bond_angstrom": 2.266, "share_of_its_oxygens_on_Si": 0.35, "share_of_its_oxygens_on_Hf": 0.5}, "Nb": {"effective_coordination_number": 4.93, "oxygen_bond_angstrom": 1.958, "share_of_its_oxygens_on_Si": 0.15, "share_of_its_oxygens_on_Hf": 0.6}}, "Si_O_Si_bridges": 44, "oxygens_on_one_Si": 8, "O_O_bonds": 0}, "structure_from_the_learned_potentials": {"cell_angstrom": [10.5, 10.5, 29.0], "elements": "Si O Si O O Si Si O Si O O O O Si O Si O O O O Si O Si O O Si Si Si O O O O Si O O Si O O O Si O O O Si O Si O O O O O O O Si Si O O O O O O O Si Si Si O Si O O Si O O Hf Hf Hf Hf Hf O O O Hf Hf O Hf Hf O O O O O O Hf O O O O O O Hf Hf O Hf O O O O O O Hf O O O Hf O Hf O Hf Hf O O O O O Hf O Hf O O O O O Hf Hf O Hf Hf O O O O O O O O Gd Nb O O O O O O O O O Gd Nb Gd O O Nb Gd Nb O O O O O", "tags": "111100101001000000000101111000010101001010100010101100110001111111110011222122222111221121121212111112121112121222121121221212121221122121112122111111111111111111111111", "positions_angstrom": [[7.103, 4.778, 8.913], [5.346, 2.469, 11.786], [1.042, 1.25, 12.859], [0.138, 7.766, 12.354], [0.617, 8.298, 5.585], [5.634, 7.336, 8.265], [5.504, 4.033, 11.299], [6.863, 6.361, 8.715], [9.556, 8.445, 11.344], [8.092, 10.269, 7.661], [0.619, 5.64, 5.72], [4.946, 8.052, 9.541], [3.835, 1.949, 5.094], [0.667, 4.243, 6.55], [4.625, 6.351, 7.439], [8.202, 0.136, 6.066], [4.425, 3.103, 7.336], [7.179, 9.641, 5.254], [0.771, 4.534, 8.149], [8.822, 2.155, 8.295], [4.677, 1.736, 8.174], [5.837, 4.099, 9.694], [8.435, 2.931, 6.928], [2.333, 8.585, 9.483], [6.601, 4.844, 12.095], [2.965, 5.868, 11.369], [2.952, 0.93, 10.61], [1.352, 7.004, 6.18], [7.817, 1.752, 5.944], [5.42, 7.312, 5.093], [9.778, 3.491, 6.228], [10.282, 9.073, 10.033], [3.579, 0.453, 5.737], [7.557, 1.376, 12.685], [2.006, 3.444, 6.118], [3.667, 8.55, 10.402], [9.753, 10.49, 5.586], [1.272, 7.04, 7.814], [9.524, 5.193, 12.286], [5.799, 8.831, 5.659], [3.802, 10.064, 10.996], [2.869, 7.014, 5.632], [2.368, 1.725, 11.933], [7.788, 0.97, 8.709], [6.238, 1.427, 8.498], [0.658, 9.84, 6.082], [8.405, 4.703, 9.872], [2.009, 0.063, 5.528], [0.053, 6.154, 10.034], [0.725, 9.852, 7.691], [8.123, 0.683, 10.245], [8.794, 9.611, 12.154], [3.978, 0.544, 7.315], [3.627, 3.347, 5.94], [9.181, 5.766, 10.806], [1.581, 0.51, 9.844], [5.976, 8.555, 7.252], [4.214, 4.76, 5.341], [7.401, 4.099, 7.451], [9.668, 8.029, 19.904], [8.504, 7.254, 10.972], [3.846, 1.817, 9.586], [6.027, 1.74, 13.072], [1.179, 5.874, 8.95], [8.684, 0.681, 11.771], [4.038, 4.684, 11.702], [1.085, 9.6, 9.237], [6.037, 2.874, 14.252], [4.566, 9.791, 5.176], [4.319, 6.324, 5.836], [10.122, 1.402, 12.024], [2.529, 5.664, 9.819], [7.04, 4.445, 22.375], [9.627, 2.691, 23.474], [4.377, 9.694, 23.466], [10.266, 2.648, 15.811], [9.629, 9.691, 23.471], [8.48, 0.945, 23.899], [5.631, 6.192, 21.891], [2.909, 6.194, 22.086], [1.793, 4.444, 22.378], [5.412, 2.89, 19.709], [1.567, 9.306, 18.036], [6.82, 2.387, 16.094], [9.626, 6.19, 23.473], [5.671, 4.447, 23.85], [6.261, 0.978, 20.136], [1.071, 2.321, 14.115], [0.42, 7.946, 23.84], [6.825, 7.932, 20.267], [8.508, 2.07, 17.241], [1.793, 7.945, 22.37], [6.407, 3.306, 17.923], [8.479, 4.444, 23.902], [4.057, 6.699, 17.745], [0.42, 4.44, 23.848], [8.577, 3.016, 14.889], [7.042, 9.464, 18.203], [8.084, 7.709, 18.624], [8.648, 10.428, 17.108], [4.268, 7.849, 20.065], [7.042, 7.939, 22.372], [9.19, 5.883, 18.71], [2.906, 2.696, 22.09], [1.48, 0.887, 20.271], [1.882, 5.536, 12.542], [1.248, 2.119, 17.609], [0.382, 2.686, 21.892], [0.784, 2.642, 19.585], [8.161, 6.19, 22.08], [1.35, 4.477, 20.171], [5.628, 2.702, 21.89], [7.044, 0.944, 22.372], [2.906, 9.695, 22.078], [5.18, 10.191, 15.458], [5.669, 0.946, 23.839], [8.318, 3.959, 18.464], [0.424, 9.681, 19.716], [8.48, 7.937, 23.899], [4.152, 9.572, 18.289], [8.156, 2.696, 22.085], [3.23, 7.948, 23.897], [10.152, 0.536, 15.878], [4.377, 2.696, 23.476], [1.712, 7.929, 20.246], [1.791, 0.944, 22.372], [6.644, 5.248, 15.679], [3.23, 0.943, 23.898], [9.879, 4.181, 17.096], [0.379, 9.695, 21.886], [5.671, 7.945, 23.843], [5.645, 9.614, 19.676], [5.4, 6.128, 19.744], [3.229, 4.448, 23.907], [4.378, 6.195, 23.476], [0.396, 6.299, 19.795], [5.629, 9.69, 21.883], [3.481, 7.399, 11.547], [9.397, 2.973, 19.672], [4.305, 4.545, 19.814], [0.386, 6.19, 21.893], [5.428, 8.167, 15.539], [0.42, 0.939, 23.846], [8.153, 9.692, 22.09], [2.717, 4.048, 14.108], [3.147, 1.665, 17.108], [9.191, 6.311, 14.597], [6.57, 6.426, 18.073], [0.824, 4.794, 14.906], [3.769, 2.056, 18.832], [5.123, 1.347, 16.643], [9.518, 0.169, 18.88], [1.041, 7.458, 14.973], [1.257, 10.267, 13.392], [3.126, 0.054, 15.886], [10.388, 6.245, 16.558], [2.974, 8.047, 18.609], [7.788, 4.731, 13.815], [9.19, 8.363, 17.025], [5.224, 0.444, 13.645], [5.244, 6.384, 16.137], [1.194, 9.603, 15.383], [0.288, 6.341, 13.598], [1.42, 6.64, 18.114], [3.987, 5.677, 15.051], [7.145, 0.353, 15.711], [6.924, 4.466, 20.17], [3.221, 3.085, 16.026]]}, "structure_after_r2SCAN": {"cell_angstrom": [10.5, 10.5, 29.0], "elements": "Si O Si O O Si Si O Si O O O O Si O Si O O O O Si O Si O O Si Si Si O O O O Si O O Si O O O Si O O O Si O Si O O O O O O O Si Si O O O O O O O Si Si Si O Si O O Si O O Hf Hf Hf Hf Hf O O O Hf Hf O Hf Hf O O O O O O Hf O O O O O O Hf Hf O Hf O O O O O O Hf O O O Hf O Hf O Hf Hf O O O O O Hf O Hf O O O O O Hf Hf O Hf Hf O O O O O O O O Gd Nb O O O O O O O O O Gd Nb Gd O O Nb Gd Nb O O O O O", "tags": "111100101001000000000101111000010101001010100010101100110001111111110011222122222111221121121212111112121112121222121121221212121221122121112122111111111111111111111111", "positions_angstrom": [[7.137, 4.78, 8.919], [5.358, 2.466, 11.904], [1.099, 1.339, 12.826], [0.237, 7.834, 12.3], [0.617, 8.298, 5.585], [5.634, 7.336, 8.265], [5.597, 3.999, 11.337], [6.863, 6.361, 8.715], [9.602, 8.481, 11.335], [8.092, 10.269, 7.661], [0.619, 5.64, 5.72], [4.961, 8.069, 9.533], [3.835, 1.949, 5.094], [0.667, 4.243, 6.55], [4.625, 6.351, 7.439], [8.202, 0.136, 6.066], [4.425, 3.103, 7.336], [7.179, 9.641, 5.254], [0.771, 4.534, 8.149], [8.822, 2.155, 8.295], [4.677, 1.736, 8.174], [5.918, 4.05, 9.728], [8.435, 2.931, 6.928], [2.347, 8.604, 9.479], [6.712, 4.816, 12.104], [3.051, 5.875, 11.309], [2.979, 0.961, 10.593], [1.352, 7.004, 6.18], [7.817, 1.752, 5.944], [5.42, 7.312, 5.093], [9.778, 3.491, 6.228], [10.287, 9.114, 10.013], [3.579, 0.453, 5.737], [7.62, 1.412, 12.676], [2.006, 3.444, 6.118], [3.687, 8.579, 10.39], [9.753, 10.49, 5.586], [1.272, 7.04, 7.814], [9.646, 5.212, 12.251], [5.799, 8.831, 5.659], [3.828, 10.094, 10.975], [2.869, 7.014, 5.632], [2.412, 1.791, 11.887], [7.788, 0.97, 8.709], [6.238, 1.427, 8.498], [0.658, 9.84, 6.082], [8.466, 4.745, 9.847], [2.009, 0.063, 5.528], [0.116, 6.199, 10.026], [0.725, 9.852, 7.691], [8.148, 0.692, 10.243], [8.847, 9.645, 12.154], [3.978, 0.544, 7.315], [3.627, 3.347, 5.94], [9.249, 5.793, 10.787], [1.615, 0.534, 9.821], [5.976, 8.555, 7.252], [4.214, 4.76, 5.341], [7.401, 4.099, 7.451], [10.12, 8.163, 19.877], [8.559, 7.271, 10.988], [3.881, 1.853, 9.592], [6.112, 1.727, 13.168], [1.22, 5.869, 8.937], [8.734, 0.714, 11.761], [4.151, 4.727, 11.682], [1.1, 9.623, 9.23], [6.196, 2.891, 14.305], [4.566, 9.791, 5.176], [4.319, 6.324, 5.836], [10.168, 1.456, 12.003], [2.595, 5.655, 9.772], [7.443, 4.554, 22.342], [10.03, 2.801, 23.44], [4.78, 9.803, 23.433], [10.471, 2.794, 15.782], [10.032, 9.801, 23.438], [8.884, 1.054, 23.866], [6.034, 6.302, 21.857], [3.312, 6.303, 22.053], [2.196, 4.554, 22.344], [5.696, 2.97, 19.722], [2.06, 9.471, 18.07], [7.045, 2.519, 16.144], [10.03, 6.3, 23.44], [6.074, 4.557, 23.816], [6.601, 1.071, 20.096], [1.191, 2.426, 14.058], [0.824, 8.056, 23.806], [7.234, 8.017, 20.234], [8.758, 2.206, 17.264], [2.197, 8.054, 22.336], [6.667, 3.41, 17.992], [8.882, 4.554, 23.868], [4.564, 6.632, 17.859], [0.823, 4.549, 23.814], [8.789, 2.949, 14.826], [7.528, 9.572, 18.27], [8.554, 7.812, 18.637], [8.987, 10.628, 17.162], [4.692, 8.01, 20.049], [7.446, 8.049, 22.338], [9.696, 6.005, 18.739], [3.309, 2.806, 22.056], [1.863, 1.01, 20.262], [1.97, 5.517, 12.466], [1.485, 2.372, 17.62], [0.785, 2.796, 21.858], [1.078, 2.762, 19.618], [8.564, 6.3, 22.046], [1.739, 4.583, 20.142], [6.031, 2.812, 21.857], [7.447, 1.054, 22.338], [3.309, 9.805, 22.045], [5.468, 10.214, 15.704], [6.073, 1.055, 23.805], [8.558, 4.202, 18.428], [0.851, 9.818, 19.703], [8.883, 8.047, 23.866], [4.761, 9.513, 18.027], [8.559, 2.806, 22.052], [3.633, 8.058, 23.863], [10.45, 0.694, 15.9], [4.78, 2.805, 23.443], [2.14, 8.045, 20.232], [2.194, 1.054, 22.339], [6.869, 5.034, 15.763], [3.633, 1.052, 23.864], [9.882, 4.397, 16.882], [0.782, 9.805, 21.852], [6.074, 8.054, 23.809], [6.075, 9.696, 19.634], [5.848, 6.198, 19.736], [3.633, 4.557, 23.873], [4.782, 6.304, 23.442], [0.854, 6.412, 19.786], [6.032, 9.8, 21.85], [3.518, 7.416, 11.524], [9.735, 3.247, 19.584], [4.697, 4.667, 19.918], [0.789, 6.299, 21.859], [5.81, 8.165, 15.635], [0.823, 1.049, 23.812], [8.556, 9.801, 22.056], [2.955, 4.082, 14.024], [3.379, 1.809, 17.105], [9.371, 6.36, 14.598], [7.162, 6.372, 18.12], [1.074, 4.852, 14.903], [4.049, 2.166, 18.863], [5.376, 1.483, 16.705], [9.996, 0.371, 18.873], [1.293, 7.541, 14.857], [1.331, 10.356, 13.355], [3.374, 0.178, 15.926], [10.735, 6.381, 16.535], [3.406, 8.122, 18.584], [7.978, 4.691, 13.806], [9.63, 8.525, 17.038], [5.406, 0.429, 13.845], [5.554, 6.357, 16.166], [1.441, 9.702, 15.36], [0.441, 6.394, 13.545], [1.889, 6.763, 18.079], [4.238, 5.762, 15.05], [7.388, 0.44, 15.854], [7.289, 4.595, 20.188], [3.483, 3.227, 15.988]]}, "run_times": ["melt and quench of 2 cells with the learned potential PET-MAD, 64 runs (168 atoms): 2,176 to 6,065 s each on 4 vCPUs (AMD EPYC, Intel Xeon).", "r²SCAN relaxation in VASP, 128 runs (168 atoms): 936 to 8,833 s each on 16 vCPUs (AMD EPYC, Intel Xeon).", "HSE06 single point in VASP, 4 runs (168 atoms): 1,689 to 2,091 s each on 16 vCPUs (AMD EPYC)."]}